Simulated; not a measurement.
{"material": "amorphous SiO₂/largely crystalline HfO₂ with an oxide layer of 50% W and 50% Zr", "family": "dipole layers between amorphous silica and largely crystalline hafnia", "design": {"dopant": "W", "codopant": "Zr", "share": 50}, "added_cations_1e14_per_cm2": {"W": 3.63, "Zr": 3.63}, "method": "Learned potentials made this structure. NEP89 quenched the two films, and PET-MAD relaxed them, and then, with every mass set to 25 u, melted the middle of the stack at 5000 K, held it at 3200 K for 4.5 ps, cooled it to 1400 K in 9 ps and then to 100 K, and relaxed it. r²SCAN at 500 eV (PAW, Γ point, dipole correction) then relaxed it for up to 12 steps, towards 0.12 eV/Å. Atoms tagged 0 stayed where the potentials put them, and those tagged 2 moved as one body. The undoped stacks' and crystalline oxides' values were calculated beforehand in the DFT code, with the same PAW files. A threshold shift is the vacuum step of a blank, which is the same stack with a layer of HfO₂, less this stack's.", "check_against_measurements": "This method missed its check: for six elements, differences between mean shifts were 0.32 V off, where 0.25 was allowed and predicting no change gives 0.44. That supports a large change's direction, and not its size. The other quantities are unchecked. No measured shift was compared for W. No measured shift was compared for Zr.", "limits": "There is no silicon channel, gate metal or fixed charge, and the layer was put at the interface by hand. The potentials have no explicit long-range electrostatics. PET-MAD's energies favour large dipoles more than r²SCAN's do, so it probably exaggerates differences between layers. The slab's free faces can set its gap. The melt's height is fixed by an assumed volume for each oxide, which the added thickness mostly repeats.", "note": "This is one small glass. Its step scatters from glass to glass by 0.6 to 1.2 V, depending on the layer, so only the mean of many is a prediction. A state's shares are as the DFT code divides it among the atoms, and another division would give other shares.", "zero_of_the_shifts": "The blank only adds HfO₂ to HfO₂, which should shift nothing, yet its vacuum step lies 0.26 ± 0.05 V from that of the stack with no layer, for an unknown cause. So the zero of these shifts is unsure by about that much, and those from the blank were mostly more negative than the measured ones. This layer's mean shift is negative from the blank and positive from the stack with no layer, so the calculation doesn't show which way it moves a threshold.", "threshold_shift_of_all_cells_V": {"mean": -0.053, "standard_error": 0.065, "cells": 128, "mean_from_the_stack_with_no_layer": 0.211}, "r2SCAN": {"vacuum_step_hafnia_less_silica_eV": -2.277, "slab_gap_eV": 3.075, "highest_filled_state_shares": {"Si": 0.01, "O": 0.96, "Hf": 0.01, "W": 0.0, "Zr": 0.02}, "lowest_empty_state_shares": {"Si": 0.0, "O": 0.38, "Hf": 0.03, "W": 0.54, "Zr": 0.04}, "threshold_shift_V": 0.65, "largest_force_left_eV_per_angstrom": 0.092, "dopants": {"W": {"effective_coordination_number": 4.42, "oxygen_bond_angstrom": 1.837, "share_of_its_oxygens_on_Si": 0.17, "share_of_its_oxygens_on_Hf": 0.5}, "Zr": {"effective_coordination_number": 4.49, "oxygen_bond_angstrom": 2.034, "share_of_its_oxygens_on_Si": 0.44, "share_of_its_oxygens_on_Hf": 0.5}}, "Si_O_Si_bridges": 42, "oxygens_on_one_Si": 12, "O_O_bonds": 0}, "structure_from_the_learned_potentials": {"cell_angstrom": [10.5, 10.5, 30.0], "elements": "Si Si O O Si O O Si O Si Si Si O O O O Si Si O O O O Si O O O O O Si O Si O O O O O Si O Si O Si O O O O O O O O O Si O Si Si Si Si O Si O O O O O Si Si O O O O O O Si O O O O O O Hf O O O O O Hf O O Hf O Hf O O Hf O O O Hf Hf O Hf Hf O O Hf O O O O Hf Hf O Hf Hf Hf O O O O Hf O O O O O O O Hf O Hf Hf O O Hf O O O O Hf Hf Hf O Hf O O O W O O O O O O Zr O O O W O W O Zr O O O O O Zr Zr W O O O", "tags": "1001111011100101110100101010010110101001110001111110100011100001001110101122122121122222211111211212222112122221212111122211111121222121212111221111111111111111111111111111", "positions_angstrom": [[7.862, 5.897, 14.09], [10.06, 7.42, 6.277], [2.42, 7.739, 7.416], [3.696, 8.245, 9.764], [8.791, 1.145, 11.924], [0.756, 3.407, 9.5], [5.561, 6.468, 10.388], [6.4, 3.985, 6.824], [7.405, 0.95, 11.058], [2.297, 0.516, 12.2], [8.978, 0.916, 14.897], [7.18, 6.887, 5.971], [9.618, 8.591, 7.329], [3.752, 0.154, 12.795], [2.889, 2.609, 8.34], [0.67, 9.452, 9.831], [10.304, 3.762, 10.734], [7.84, 3.694, 9.452], [6.654, 5.325, 5.881], [0.513, 4.868, 11.691], [2.307, 5.9, 5.62], [6.117, 7.909, 5.24], [5.366, 4.906, 10.807], [0.992, 3.598, 6.814], [4.138, 4.27, 9.981], [8.722, 7.001, 5.411], [10.362, 7.608, 11.58], [6.251, 1.048, 8.387], [8.091, 9.01, 7.694], [6.996, 7.235, 13.998], [3.432, 8.661, 8.266], [2.224, 0.873, 10.596], [9.522, 10.212, 11.74], [0.709, 1.144, 8.261], [6.619, 3.928, 10.504], [4.889, 4.062, 7.393], [0.008, 6.232, 12.461], [2.571, 5.163, 8.094], [4.986, 8.916, 5.865], [1.426, 9.641, 12.369], [1.6, 0.157, 9.248], [1.138, 6.515, 13.589], [0.806, 8.001, 5.373], [0.138, 6.085, 7.038], [6.625, 2.439, 6.242], [5.767, 9.822, 14.302], [8.347, 2.163, 9.14], [9.012, 5.827, 12.967], [9.75, 2.411, 11.49], [9.044, 4.539, 10.082], [4.479, 7.55, 10.972], [2.778, 10.134, 8.258], [0.22, 9.177, 11.382], [1.266, 2.675, 8.148], [3.678, 4.028, 8.46], [6.469, 0.862, 6.763], [3.297, 6.77, 11.758], [4.597, 9.36, 13.29], [8.414, 1.413, 13.462], [7.447, 4.266, 8.023], [7.717, 10.283, 6.706], [4.834, 8.659, 7.472], [3.55, 8.438, 5.179], [7.481, 0.793, 9.442], [1.484, 5.181, 6.868], [7.299, 7.582, 7.456], [0.342, 4.473, 15.095], [7.997, 9.757, 9.148], [10.416, 1.703, 15.207], [5.354, 0.035, 5.838], [5.18, 8.653, 11.919], [2.321, 7.546, 5.801], [0.451, 2.75, 19.886], [5.264, 4.641, 20.65], [3.671, 4.268, 24.77], [6.116, 7.762, 24.818], [7.798, 0.737, 21.173], [6.436, 6.01, 23.006], [7.553, 0.762, 23.286], [8.143, 1.463, 16.176], [3.715, 6.007, 22.81], [3.221, 2.623, 18.91], [2.51, 7.708, 21.168], [8.97, 9.51, 22.809], [7.554, 4.262, 23.292], [8.924, 7.763, 24.767], [3.67, 0.763, 24.761], [2.305, 7.76, 23.288], [6.111, 0.758, 24.811], [1.655, 4.208, 19.118], [2.774, 2.038, 16.13], [0.242, 6.541, 17.418], [9.163, 9.413, 20.684], [2.725, 6.076, 19.116], [8.918, 0.764, 24.762], [6.761, 8.204, 17.045], [1.222, 7.634, 19.502], [10.218, 6.01, 24.395], [5.256, 6.351, 18.455], [2.305, 4.262, 23.292], [4.97, 9.508, 24.389], [6.435, 2.512, 23.004], [1.19, 9.511, 23.008], [9.066, 6.111, 20.727], [5.088, 2.864, 15.486], [6.115, 4.257, 24.821], [7.803, 7.802, 21.139], [8.964, 2.516, 22.81], [4.967, 6.009, 24.397], [2.301, 0.762, 23.29], [3.714, 2.518, 22.811], [6.543, 0.685, 19.425], [7.556, 7.76, 23.291], [4.184, 2.558, 20.757], [1.186, 6.01, 23.001], [8.332, 1.948, 18.959], [3.693, 8.236, 14.045], [5.112, 7.732, 20.71], [1.24, 0.481, 19.508], [8.922, 4.268, 24.767], [3.718, 9.508, 22.805], [1.184, 2.511, 23.0], [2.643, 0.875, 21.07], [2.532, 9.376, 19.26], [10.335, 0.572, 20.975], [10.337, 7.718, 20.993], [1.588, 2.827, 14.7], [5.115, 0.703, 20.936], [10.217, 9.51, 24.397], [3.944, 6.128, 20.734], [0.866, 7.758, 24.817], [0.861, 0.762, 24.819], [4.967, 2.511, 24.396], [0.288, 5.579, 19.821], [0.865, 4.258, 24.818], [5.312, 9.58, 19.075], [3.674, 7.761, 24.76], [3.982, 9.5, 20.644], [10.216, 2.511, 24.394], [6.574, 7.974, 19.024], [8.177, 4.193, 20.947], [9.212, 2.306, 20.746], [6.441, 9.509, 22.998], [8.964, 6.012, 22.809], [6.938, 4.548, 14.17], [4.224, 2.588, 17.135], [6.006, 2.614, 19.756], [2.956, 7.363, 16.88], [8.71, 6.116, 15.496], [0.518, 3.786, 17.454], [3.238, 4.095, 14.027], [0.584, 1.047, 17.778], [7.157, 8.785, 15.23], [7.773, 6.193, 19.18], [5.453, 2.441, 12.887], [8.618, 4.272, 17.382], [9.971, 5.222, 16.542], [7.864, 9.579, 19.155], [5.204, 3.775, 13.874], [0.071, 9.288, 19.158], [3.101, 6.406, 13.648], [5.044, 5.023, 12.411], [2.684, 4.199, 21.07], [8.866, 9.799, 14.954], [5.22, 1.252, 17.654], [5.356, 4.029, 17.621], [9.589, 2.211, 17.37], [6.618, 4.466, 19.134], [3.972, 6.002, 17.1], [2.927, 4.481, 17.156], [1.751, 1.774, 13.07], [4.579, 5.854, 15.411]]}, "structure_after_r2SCAN": {"cell_angstrom": [10.5, 10.5, 30.0], "elements": "Si Si O O Si O O Si O Si Si Si O O O O Si Si O O O O Si O O O O O Si O Si O O O O O Si O Si O Si O O O O O O O O O Si O Si Si Si Si O Si O O O O O Si Si O O O O O O Si O O O O O O Hf O O O O O Hf O O Hf O Hf O O Hf O O O Hf Hf O Hf Hf O O Hf O O O O Hf Hf O Hf Hf Hf O O O O Hf O O O O O O O Hf O Hf Hf O O Hf O O O O Hf Hf Hf O Hf O O O W O O O O O O Zr O O O W O W O Zr O O O O O Zr Zr W O O O", "tags": "1001111011100101110100101010010110101001110001111110100011100001001110101122122121122222211111211212222112122221212111122211111121222121212111221111111111111111111111111111", "positions_angstrom": [[7.966, 5.558, 14.106], [10.06, 7.42, 6.277], [2.42, 7.739, 7.416], [3.739, 8.23, 9.757], [8.846, 1.021, 11.906], [0.726, 3.392, 9.479], [5.565, 6.34, 10.375], [6.4, 3.985, 6.824], [7.446, 0.9, 11.058], [2.354, 0.305, 12.198], [9.114, 0.53, 14.816], [7.18, 6.887, 5.971], [9.618, 8.591, 7.329], [3.785, -0.122, 12.822], [2.889, 2.609, 8.34], [0.685, 9.368, 9.793], [10.298, 3.673, 10.742], [7.824, 3.658, 9.45], [6.654, 5.325, 5.881], [0.584, 4.746, 11.664], [2.307, 5.9, 5.62], [6.117, 7.909, 5.24], [5.34, 4.796, 10.827], [0.992, 3.598, 6.814], [4.1, 4.203, 9.998], [8.722, 7.001, 5.411], [10.406, 7.463, 11.58], [6.251, 1.048, 8.387], [8.091, 9.01, 7.694], [7.122, 6.913, 14.073], [3.432, 8.661, 8.266], [2.242, 0.758, 10.62], [9.558, 10.083, 11.692], [0.709, 1.144, 8.261], [6.584, 3.824, 10.493], [4.889, 4.062, 7.393], [0.112, 6.093, 12.463], [2.571, 5.163, 8.094], [4.986, 8.916, 5.865], [1.458, 9.452, 12.334], [1.583, 0.122, 9.242], [1.268, 6.317, 13.577], [0.806, 8.001, 5.373], [0.138, 6.085, 7.038], [6.625, 2.439, 6.242], [5.842, 9.558, 14.313], [8.356, 2.139, 9.123], [9.156, 5.643, 13.037], [9.798, 2.297, 11.491], [9.012, 4.466, 10.157], [4.491, 7.442, 10.923], [2.778, 10.134, 8.258], [0.245, 9.035, 11.34], [1.266, 2.675, 8.148], [3.678, 4.028, 8.46], [6.469, 0.862, 6.763], [3.291, 6.659, 11.679], [4.666, 9.099, 13.302], [8.514, 1.214, 13.475], [7.447, 4.266, 8.023], [7.717, 10.283, 6.706], [4.834, 8.659, 7.472], [3.55, 8.438, 5.179], [7.486, 0.78, 9.436], [1.484, 5.181, 6.868], [7.299, 7.582, 7.456], [0.486, 4.144, 15.04], [7.996, 9.746, 9.145], [10.536, 1.317, 15.202], [5.354, 0.035, 5.838], [5.259, 8.456, 11.915], [2.321, 7.546, 5.801], [0.689, 2.074, 19.725], [5.555, 3.989, 20.522], [3.968, 3.572, 24.687], [6.413, 7.067, 24.735], [8.074, 0.06, 21.1], [6.733, 5.315, 22.923], [7.85, 0.067, 23.203], [8.311, 0.874, 16.189], [4.012, 5.312, 22.727], [3.484, 1.959, 18.786], [2.784, 7.013, 21.082], [9.267, 8.814, 22.726], [7.85, 3.566, 23.209], [9.221, 7.067, 24.684], [3.967, 0.068, 24.678], [2.601, 7.064, 23.205], [6.408, 0.062, 24.728], [1.912, 3.528, 18.985], [3.001, 1.431, 16.025], [0.372, 5.977, 17.442], [9.441, 8.726, 20.604], [2.996, 5.385, 19.011], [9.214, 0.069, 24.679], [6.998, 7.729, 16.954], [1.483, 6.956, 19.394], [10.515, 5.314, 24.312], [5.505, 5.749, 18.298], [2.601, 3.566, 23.209], [5.266, 8.813, 24.306], [6.732, 1.817, 22.921], [1.487, 8.815, 22.925], [9.328, 5.423, 20.64], [5.272, 2.385, 15.331], [6.412, 3.562, 24.738], [8.098, 7.116, 21.089], [9.26, 1.82, 22.727], [5.264, 5.313, 24.314], [2.598, 0.067, 23.207], [4.011, 1.823, 22.728], [6.805, 0.019, 19.368], [7.853, 7.064, 23.208], [4.436, 1.878, 20.653], [1.482, 5.314, 22.918], [8.57, 1.279, 18.908], [3.853, 7.89, 14.047], [5.378, 7.051, 20.601], [1.504, -0.21, 19.391], [9.219, 3.572, 24.684], [4.014, 8.812, 22.722], [1.481, 1.815, 22.917], [2.913, 0.197, 20.961], [2.796, 8.679, 19.174], [10.614, -0.102, 20.874], [10.611, 7.022, 20.878], [1.749, 2.48, 14.792], [5.385, 0.028, 20.874], [10.514, 8.814, 24.314], [4.214, 5.441, 20.646], [1.163, 7.063, 24.734], [1.157, 0.067, 24.736], [5.263, 1.815, 24.314], [0.557, 4.855, 19.756], [1.162, 3.563, 24.735], [5.559, 8.936, 18.991], [3.97, 7.066, 24.677], [4.25, 8.817, 20.557], [10.512, 1.816, 24.312], [6.822, 7.328, 18.89], [8.451, 3.504, 20.867], [9.485, 1.621, 20.665], [6.737, 8.814, 22.915], [9.26, 5.317, 22.726], [7.029, 4.224, 13.991], [4.472, 1.947, 16.994], [6.226, 1.932, 19.631], [3.132, 6.734, 16.808], [8.748, 5.528, 15.571], [0.748, 3.19, 17.28], [3.326, 3.74, 14.041], [0.833, 0.38, 17.674], [7.275, 8.524, 15.184], [8.004, 5.541, 19.112], [5.45, 2.25, 12.686], [8.827, 3.624, 17.425], [10.084, 4.685, 16.531], [8.126, 8.908, 19.103], [5.266, 3.476, 13.823], [0.336, 8.61, 19.065], [3.229, 6.105, 13.532], [4.981, 4.876, 12.442], [2.956, 3.506, 20.97], [9.023, 9.415, 14.71], [5.452, 0.581, 17.451], [5.585, 3.386, 17.543], [9.85, 1.582, 17.333], [6.916, 3.768, 18.993], [4.185, 5.395, 17.005], [3.162, 3.843, 17.008], [1.827, 1.536, 13.115], [4.834, 5.322, 15.335]]}, "run_times": ["melt and quench of 2 cells with the learned potential PET-MAD, 64 runs (172 atoms): 2,809 to 6,011 s each on 4 vCPUs (AMD EPYC, Intel Xeon).", "r²SCAN relaxation, 128 runs (172 atoms): 131 to 934 s each on 16 vCPUs (AMD EPYC, Intel Xeon).", "HSE06 single point, 4 runs (172 atoms): 763 to 1,164 s each on 16 vCPUs (Intel Xeon)."]}